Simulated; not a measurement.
{"formula": "Mg3In4", "space_group": "I4/mmm", "property": "electric field gradients and quadrupole couplings", "method": {"name": "r²SCAN", "program": "dft", "known_error": "In our tests on 74 crystals, 83 quadrupole couplings of various elements lay typically 10% from the measured ones, and within 25% four times in five, though small ones can be far off."}, "notes": ["The gradients are for atoms at rest. Vzz is the tensor's principal value of largest size. A coupling is the size of eQVzz/h, for the isotope's tabulated quadrupole moment Q (Stone, IAEA, INDC(NDS)-0833, 2021). A site's number counts its element's sites in the structure's order.", "Spin–orbit coupling is left out, which can move the gradients at and beside In. In our tests it moved some heavy elements' by next to nothing, and Bi's in Bi₂Se₃ by over half."], "caution": "Some of these results are doubtful; see the notes after them.", "structure": {"cell": {"a": 3.982, "c": 21.156}, "sites": [["Mg", "2a", 0, 0, 0], ["Mg", "4e", 0, 0, 0.2868], ["In", "4e", 0, 0, 0.1445], ["In", "4e", 0, 0, 0.4287]], "relaxed_in": "r²SCAN", "starting_structure": "a calculated one from the Alexandria database"}, "values": {"sites": {"Mg1": {"Vzz_1e21_V_per_m2": -0.71, "asymmetry": 0.0, "isotope": "25Mg", "quadrupole_coupling_size_MHz": 3.4, "highest_NQR_line_MHz": 1.02}, "Mg2": {"Vzz_1e21_V_per_m2": -0.54, "asymmetry": 0.0, "isotope": "25Mg", "quadrupole_coupling_size_MHz": 2.59, "highest_NQR_line_MHz": 0.777}, "In1": {"Vzz_1e21_V_per_m2": -8.91, "asymmetry": 0.0, "Vzz_axis": "along c (towards a neighbouring Mg)", "isotope": "115In", "quadrupole_coupling_size_MHz": 166, "highest_NQR_line_MHz": 27.7}, "In2": {"Vzz_1e21_V_per_m2": -5.94, "asymmetry": 0.0, "Vzz_axis": "along c (along its bonds to In and Mg)", "isotope": "115In", "quadrupole_coupling_size_MHz": 111, "highest_NQR_line_MHz": 18.5}}}, "ground_state": {"method": "r²SCAN", "program": "dft", "energy_above_hull_meV_per_atom": 68, "magnetic_order": "none"}, "notes_on_the_results": {"notes": ["By Löwdin's projections, In1's p orbital along the axis of Vzz holds 1.07 electrons, and the two across it 0.77 each on average; In2's p orbital along the axis of Vzz holds 0.84 electrons, and the two across it 0.73 each on average. These counts move charge from anions to cations, so they compare only between sites with like neighbours, and to about 0.03 electron. In our tests such counts followed large changes of a gradient, but not always those of about 10%.", "At Mg1 and Mg2, a coarser mesh of k-points may change the gradient by up to a quarter, or by 0.04 × 10²¹ V/m² where it is small.", "The remaining notes are on the crystal's structure and ground state.", "The crystal lies 68 meV per atom above another structure of this formula, one built by analogy with a form of Mg₃Ag₂In₂, in space group Cmmm."]}, "run_times": {"this_property": ["r²SCAN single point with electric field gradients (7 atoms, 2,700 k-points): 8 s on 16 vCPUs (AMD EPYC).", "r²SCAN single point with electric field gradients (7 atoms, 1,152 k-points): 13 s on 4 vCPUs (Intel Xeon).", "r²SCAN single point (7 atoms, 675 k-points): 13 s on 4 vCPUs (Intel Xeon).", "Together these used 3.9 vCPU-minutes."]}}